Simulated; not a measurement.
{"formula": "Li3MnV(PO4)2F2", "space_group": "P-1", "property": "electric field gradients and quadrupole couplings", "method": {"name": "r²SCAN+U (U = 1.7 eV on Mn and 1 eV on V)", "program": "dft", "known_error": "In our tests on 74 crystals, none a known magnet or with a U, 83 quadrupole couplings lay typically 10% from the measured ones, but small ones can be far off, and in four salts with nearly degenerate d orbitals Fe's Mössbauer splittings were mostly 1.6 to 3 times too large."}, "notes": ["The gradients are for atoms at rest. Vzz is the tensor's principal value of largest size. A coupling is the size of eQVzz/h, for the isotope's tabulated quadrupole moment Q (Stone, IAEA, INDC(NDS)-0833, 2021). A site's number counts its element's sites in the structure's order.", "The gradients are those of the magnetic state, whose order, uneven filling of the orbitals or slight distortion can give a site a gradient or an asymmetry that the structure's symmetry forbids. Where it makes a site's atoms differ, the largest is given. An NQR line leaves out the hyperfine field of that order, which would split it.", "The remaining notes are on the crystal's structure and ground state.", "In our tests on oxides, the gap in r²SCAN with a U missed measured ones by 0.5 eV on average, and was about as often too wide as too narrow.", "r²SCAN+U can choose the wrong magnetic order, or give one to a crystal that really has none."], "caution": "Some of these results are doubtful; see the notes after them.", "structure": {"cell": {"a": 5.201, "b": 5.344, "c": 7.325, "alpha": 107.56, "beta": 107.47, "gamma": 96.55}, "sites": [["Li", "1a", 0, 0, 0], ["Li", "2i", 0.2467, 0.4088, 0.3534], ["Mn", "1d", 0.5, 0, 0], ["V", "1f", 0.5, 0, 0.5], ["P", "2i", 0.155, 0.3596, 0.739], ["O", "2i", 0.1422, 0.7607, 0.4254], ["O", "2i", 0.1546, 0.6571, 0.8357], ["O", "2i", 0.2169, 0.2167, 0.8919], ["O", "2i", 0.3641, 0.3324, 0.6218], ["F", "2i", 0.3434, 0.085, 0.2439]], "relaxed_in": "r²SCAN+U (U = 1.7 eV on Mn and 1 eV on V)", "starting_structure": "a calculated one from the Alexandria database"}, "values": {"sites": {"Li1": {"Vzz_1e21_V_per_m2": -0.25, "asymmetry": 0.51, "isotope": "7Li", "quadrupole_coupling_size_MHz": 0.238, "highest_NQR_line_MHz": 0.124}, "Li2": {"Vzz_1e21_V_per_m2": -0.102, "asymmetry": 0.46, "isotope": "7Li", "quadrupole_coupling_size_MHz": 0.099, "highest_NQR_line_MHz": 0.051}, "Mn": {"Vzz_1e21_V_per_m2": 3.89, "asymmetry": 0.55, "isotope": "55Mn", "quadrupole_coupling_size_MHz": 31.0, "highest_NQR_line_MHz": 8.83}, "V": {"Vzz_1e21_V_per_m2": 6.55, "asymmetry": 1.0, "isotope": "51V", "quadrupole_coupling_size_MHz": 8.23, "highest_NQR_line_MHz": 1.57}, "P": {"Vzz_1e21_V_per_m2": -2.31, "asymmetry": 0.67}, "O1": {"Vzz_1e21_V_per_m2": 9.52, "asymmetry": 0.14, "isotope": "17O", "quadrupole_coupling_size_MHz": 5.9, "highest_NQR_line_MHz": 1.76}, "O2": {"Vzz_1e21_V_per_m2": 9.04, "asymmetry": 0.39, "isotope": "17O", "quadrupole_coupling_size_MHz": 5.59, "highest_NQR_line_MHz": 1.63}, "O3": {"Vzz_1e21_V_per_m2": 9.42, "asymmetry": 0.15, "isotope": "17O", "quadrupole_coupling_size_MHz": 5.83, "highest_NQR_line_MHz": 1.74}, "O4": {"Vzz_1e21_V_per_m2": 9.45, "asymmetry": 0.3, "isotope": "17O", "quadrupole_coupling_size_MHz": 5.85, "highest_NQR_line_MHz": 1.72}, "F": {"Vzz_1e21_V_per_m2": 5.99, "asymmetry": 0.76}}}, "ground_state": {"method": "r²SCAN+U", "program": "dft", "energy_above_hull_meV_per_atom": 36, "magnetic_order": "antiferromagnetic"}, "notes_on_the_results": {"notes": ["By Löwdin's projections, V's d orbitals hold 3.16 electrons, and dxy + dx²−y² − (dxz + dyz)/2 − dz² is +0.32, with z along the axis of Vzz. These counts move charge from anions to cations, so they compare only between sites with like neighbours, and to about 0.03 electron. A positive imbalance makes Vzz more positive, but uneven p orbitals, which aren't counted, often outweigh it.", "Where the asymmetry is near 1, Vzz's sign and axis say little.", "The remaining notes are on the crystal's structure and ground state.", "The electrons with a U may settle in several states, and this is the lowest that a search found in this cell."]}, "run_times": {"this_property": ["r²SCAN+U single point with electric field gradients (34 atoms, 120 k-points, spin-polarised): 53 s on 16 vCPUs (Intel Xeon).", "r²SCAN+U single point (34 atoms, 120 k-points, spin-polarised): 1.8 min on 16 vCPUs (Intel Xeon).", "Together these used 42 vCPU-minutes."]}}